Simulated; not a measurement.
{"formula": "Ni12Pd2Ge7", "space_group": "P-6", "property": "electric field gradients and quadrupole couplings", "method": {"name": "r²SCAN", "program": "our DFT code", "known_error": "In our tests on 74 crystals, 83 quadrupole couplings of various elements lay typically 10% from the measured ones, and within 25% four times in five, though small ones can be far off."}, "notes": ["The gradients are for atoms at rest. Vzz is the tensor's principal value of largest size. A coupling is the size of eQVzz/h, for the isotope's tabulated quadrupole moment Q (Stone, IAEA, INDC(NDS)-0833, 2021). A site's number counts its element's sites in the structure's order.", "The gradient at Ni1, Ni2, Ni3 and Ni4 is less sure than the known error says. In our repeats of gradients over 0.3 × 10²¹ V/m² that passed our other checks, our DFT code's and VASP's sizes differed by over a quarter at 17 of 48 sites of Ni and 12 of 44 of Ir, against 4% of all others."], "caution": "Some of these results are doubtful; see the notes after them.", "values": {"sites": {"Ni1": {"Vzz_1e21_V_per_m2": -2.64, "asymmetry": 0.97, "isotope": "61Ni", "quadrupole_coupling_size_MHz": 10.3, "highest_NQR_line_MHz": 5.92}, "Ni2": {"Vzz_1e21_V_per_m2": 2.78, "asymmetry": 0.7, "isotope": "61Ni", "quadrupole_coupling_size_MHz": 10.9, "highest_NQR_line_MHz": 5.86}, "Ni3": {"Vzz_1e21_V_per_m2": 2.81, "asymmetry": 0.61, "isotope": "61Ni", "quadrupole_coupling_size_MHz": 11.0, "highest_NQR_line_MHz": 5.84}, "Ni4": {"Vzz_1e21_V_per_m2": 1.44, "asymmetry": 0.44, "isotope": "61Ni", "quadrupole_coupling_size_MHz": 5.64, "highest_NQR_line_MHz": 2.91}, "Pd1": {"Vzz_1e21_V_per_m2": -2.17, "asymmetry": 0.0, "isotope": "105Pd", "quadrupole_coupling_size_MHz": 34.6, "highest_NQR_line_MHz": 10.4}, "Pd2": {"Vzz_1e21_V_per_m2": -1.69, "asymmetry": 0.0, "isotope": "105Pd", "quadrupole_coupling_size_MHz": 27.0, "highest_NQR_line_MHz": 8.09}, "Ge1": {"Vzz_1e21_V_per_m2": 13.6, "asymmetry": 0.0, "Vzz_axis": "along c", "isotope": "73Ge", "quadrupole_coupling_size_MHz": 64.6, "highest_NQR_line_MHz": 10.8}, "Ge2": {"Vzz_1e21_V_per_m2": 10.5, "asymmetry": 0.82, "Vzz_axis": "along c", "isotope": "73Ge", "quadrupole_coupling_size_MHz": 49.8, "highest_NQR_line_MHz": 7.83}, "Ge3": {"Vzz_1e21_V_per_m2": -10.1, "asymmetry": 0.77, "Vzz_axis": "at right angles to c", "isotope": "73Ge", "quadrupole_coupling_size_MHz": 47.8, "highest_NQR_line_MHz": 7.56}}}, "structure": {"cell": {"a": 9.989, "c": 2.979}, "sites": [["Ni", "3j", 0.1166, 0.4078, 0], ["Ni", "3j", 0.4067, 0.2407, 0], ["Ni", "3k", 0.0478, 0.7873, 0.5], ["Ni", "3k", 0.5163, 0.1, 0.5], ["Pd", "1a", 0, 0, 0], ["Pd", "1d", "1/3", "2/3", 0.5], ["Ge", "1e", "2/3", "1/3", 0], ["Ge", "3j", 0.0872, 0.6236, 0], ["Ge", "3k", 0.2456, 0.042, 0.5]], "relaxed_in": "r²SCAN", "starting_structure": "a calculated one from the Alexandria database"}, "ground_state": {"method": "r²SCAN", "program": "our DFT code", "energy_above_hull_meV_per_atom": 41, "magnetic_order": "none"}, "notes_on_the_results": {"notes": ["By Löwdin's projections, Ge1's p orbital along the axis of Vzz holds 0.91 electrons, and the two across it 1.12 each on average; Ge2's p orbital along the axis of Vzz holds 0.91 electrons, and the two across it 1.10 each on average; Ge3's p orbital along the axis of Vzz holds 1.14 electrons, and the two across it 1.00 each on average. These counts move charge from anions to cations, so they compare only between sites with like neighbours, and to about 0.03 electron. In our tests such counts followed large changes of a gradient, but not always those of about 10%.", "The gradient at Pd1 and Pd2 is what is left of large parts that cancel. In our repeats of gradients over 0.3 × 10²¹ V/m² that passed our other checks, our DFT code's and VASP's sizes differed by over a quarter at 3 of 36 sites of Pd and 12 of 55 of Pt.", "At Ni1, Ni2, Ni3, Ni4, Pd1 and Pd2, a coarser mesh of k-points may change the gradient by up to a quarter, or by 0.04 × 10²¹ V/m² where it is small.", "Where the asymmetry is near 1, Vzz's sign and axis say little."]}, "run_times": {"this_property": ["Our DFT code, r²SCAN single point with electric field gradients, 2 runs (21 atoms): 50 s (425 k-points) and 83 s (1,029 k-points) on 16 vCPUs (Intel Xeon).", "Our DFT code, r²SCAN single point (21 atoms, 425 k-points): 59 s on 16 vCPUs (Intel Xeon).", "Together these used 51 vCPU-minutes."]}}